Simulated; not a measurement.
{"formula": "SnNSe", "space_group": "P2_1/c", "property": "electronic permittivity and Born charges", "method": {"name": "HSE06 perturbation theory, with the ions held, on the structure from r²SCAN+rVV10", "program": "dft", "known_error": "In our tests of HSE06 on 19 crystals without moments, the electronic permittivity was typically 2% from the measured one, and at worst 35% too low."}, "notes": ["The indices and the reflectance, at normal incidence, hold well below the gap and above the vibrations, and the polarisability is by Clausius and Mossotti's relation. A single permittivity is a mean over directions, and the single index and the reflectance follow from the mean electronic permittivity. The principal indices are listed lowest first, and the birefringence is their spread.", "Tensors have x along a and y in the plane of a and b, and a Born tensor is that of the atom at its site's listed position, with a row for each direction of the field.", "The values leave out spin–orbit coupling.", "The remaining notes are on the crystal's structure and ground state.", "The gap in r²SCAN+rVV10 is typically 20 to 30% too narrow, by our tests."], "caution": "Some of these results are doubtful; see the notes after them.", "structure": {"cell": {"a": 9.524, "b": 4.226, "c": 8.498, "beta": 76.77}, "sites": [["Sn", "4e", 0.1586, 0.2511, 0.3359], ["N", "4e", 0.5112, 0.0767, 0.9466], ["Se", "4e", 0.1302, 0.7504, 0.5918]], "relaxed_in": "r²SCAN+rVV10", "starting_structure": "a calculated one from the Alexandria database"}, "values": {"electronic_permittivity": 10.1, "refractive_index": 3.18, "principal_refractive_indices": [1.804, 3.664, 3.697], "birefringence": 1.893, "reflectance_below_the_gap": 0.272, "electronic_polarisability_Å3_per_formula_unit": 15.0, "electronic_permittivity_tensor": [[3.81, 0, 2.35], [0, 13.4, 0], [2.35, 0, 13.1]], "born_charges_e": [{"site": "Sn", "mean": 3.96, "tensor": [[1.1, 0, 1.04], [0.02, 5.45, -0.02], [1.04, 0, 5.32]]}, {"site": "N", "mean": -0.02, "tensor": [[-0.01, 0, 0.03], [-0.02, -0.01, 0.01], [0.01, 0, -0.02]]}, {"site": "Se", "mean": -3.94, "tensor": [[-1.09, -0.02, -1.06], [-0.04, -5.44, 0], [-1.05, -0.01, -5.3]]}]}, "ground_state": {"method": "r²SCAN+rVV10", "program": "dft", "energy_above_hull_meV_per_atom": 73, "magnetic_order": "none"}, "notes_on_the_results": {"notes": ["Those differ slightly, which adds to the error of any difference between the runs, and can by itself fail a check.", "The field's first k-mesh was too coarse, so HSE06's response is from a finer one.", "Light that passes straight through the layers has indices of 3.664 and 3.697, which differ by 0.033.", "Where the gap without exact exchange is narrow or closed, as it is here, HSE06's electronic permittivity can be far off.", "The structure's stability wasn't tested in HSE06. In r²SCAN+rVV10 a vibration at Γ is imaginary, at 46i cm⁻¹.", "The remaining notes are on the crystal's structure and ground state.", "The crystal's relaxation moved far from the starting structure."]}, "run_times": {"this_property": ["HSE06 single point (12 atoms, 30 k-points): 11 s on 16 vCPUs (AMD EPYC).", "HSE06 DFPT permittivity and Born charges with their ground state (12 atoms, 30 k-points): 18 min on 32 vCPUs (Intel Xeon).", "r²SCAN DFPT permittivity and Born charges with their ground state (12 atoms, 30 k-points): 1.8 min on 16 vCPUs (Intel Xeon).", "r²SCAN DFPT permittivity and Born charges with their ground state (12 atoms, 72 k-points, 432-point k-mesh for the density and further k-points of its own for the field's response): 2.5 min on 16 vCPUs (AMD EPYC).", "HSE06 DFPT permittivity and Born charges with their ground state (12 atoms, 96 k-points, further k-points of its own for the field's response): 91 min on 32 vCPUs (Intel Xeon).", "Together these used 59 vCPU-hours."]}}